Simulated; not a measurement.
{"formula": "CrAu14In", "space_group": "Amm2", "property": "electric field gradients and quadrupole couplings", "method": {"name": "r²SCAN", "program": "dft", "known_error": "These runs use the DFT code's usual PAW data, as the ground state did."}, "notes": ["The gradients are for atoms at rest. Vzz is the tensor's principal value of largest size. A coupling is the size of eQVzz/h, for the isotope's tabulated quadrupole moment Q (Stone, IAEA, INDC(NDS)-0833, 2021). A site's number counts its element's sites in the structure's order.", "Spin–orbit coupling is left out, which can move the gradients at and beside Au and In. In our tests it moved some heavy elements' by next to nothing, and Bi's in Bi₂Se₃ by over half.", "The gradients are those of the magnetic state, whose order, uneven filling of the orbitals or slight distortion can give a site a gradient or an asymmetry that the structure's symmetry forbids. Where it makes a site's atoms differ, the largest is given. An NQR line leaves out the hyperfine field of that order, which would split it.", "The remaining notes are on the crystal's structure and ground state.", "r²SCAN puts the magnetic metals Cr, Fe and Co too low in energy beside many of their compounds, so one that has been made can seem unstable, most of all where that element is among its competing phases.", "A non-collinear magnetic order, of which none was calculated, may be lower.", "r²SCAN can give a metal moments that are too large, or that the real one lacks, and can choose the wrong order."], "caution": "Some of these results are doubtful; see the notes after them.", "values": {"sites": {"Cr": {"Vzz_1e21_V_per_m2": -1.47, "asymmetry": 0.9, "isotope": "53Cr", "quadrupole_coupling_size_MHz": 5.32, "highest_NQR_line_MHz": 3.0}, "Au1": {"Vzz_1e21_V_per_m2": -2.4, "asymmetry": 0.65, "Vzz_axis": "along c", "isotope": "197Au", "quadrupole_coupling_size_MHz": 31.7, "highest_NQR_line_MHz": 16.9}, "Au2": {"Vzz_1e21_V_per_m2": 3.41, "asymmetry": 0.4, "Vzz_axis": "along a", "isotope": "197Au", "quadrupole_coupling_size_MHz": 45.2, "highest_NQR_line_MHz": 23.2}, "Au3": {"Vzz_1e21_V_per_m2": 2.24, "asymmetry": 0.2, "Vzz_axis": "along its bonds to Au and Cr", "isotope": "197Au", "quadrupole_coupling_size_MHz": 29.7, "highest_NQR_line_MHz": 14.9}, "Au4": {"Vzz_1e21_V_per_m2": 4.12, "asymmetry": 0.52, "Vzz_axis": "along its bonds to Au and In", "isotope": "197Au", "quadrupole_coupling_size_MHz": 54.5, "highest_NQR_line_MHz": 28.4}, "Au5": {"Vzz_1e21_V_per_m2": 7.74, "asymmetry": 0.98, "isotope": "197Au", "quadrupole_coupling_size_MHz": 102, "highest_NQR_line_MHz": 58.8}, "Au6": {"Vzz_1e21_V_per_m2": -1.17, "asymmetry": 0.2, "Vzz_axis": "towards a neighbouring Au", "isotope": "197Au", "quadrupole_coupling_size_MHz": 15.5, "highest_NQR_line_MHz": 7.82}, "Au7": {"Vzz_1e21_V_per_m2": -4.65, "asymmetry": 0.81, "Vzz_axis": "at 45° to its shortest bond (to Au)", "isotope": "197Au", "quadrupole_coupling_size_MHz": 61.5, "highest_NQR_line_MHz": 33.9}, "In": {"Vzz_1e21_V_per_m2": -4.27, "asymmetry": 0.33, "isotope": "115In", "quadrupole_coupling_size_MHz": 79.6, "highest_NQR_line_MHz": 13.2}}}, "structure": {"cell": {"a": 9.536, "b": 5.973, "c": 9.923}, "sites": [["Cr", "2a", 0, 0, 0], ["Au", "2b", 0.5, 0, 0.1546], ["Au", "2b", 0.5, 0, 0.6544], ["Au", "4c", 0.2475, 0, 0.8275], ["Au", "4c", 0.2519, 0, 0.3272], ["Au", "4d", 0, 0.2477, 0.251], ["Au", "4e", 0.5, 0.2494, 0.9054], ["Au", "8f", 0.2468, 0.2466, 0.0761], ["In", "2a", 0, 0, 0.5021]], "relaxed_in": "r²SCAN", "starting_structure": "a calculated one from the Alexandria database"}, "ground_state": {"method": "r²SCAN", "program": "dft", "energy_above_hull_meV_per_atom": 26, "magnetic_order": "ferromagnetic"}, "notes_on_the_results": {"notes": ["At Au2, a coarser mesh of k-points changes the gradient by 8%.", "At Au6, a coarser mesh of k-points changes the gradient by 18%.", "By Löwdin's projections in the DFT code, Au4's d orbitals hold 9.77 electrons, and dxy + dx²−y² − (dxz + dyz)/2 − dz² is +0.02, with z along the axis of Vzz; Au5's d orbitals hold 9.73 electrons, and dxy + dx²−y² − (dxz + dyz)/2 − dz² is +0.04, with z along the axis of Vzz; Au7's d orbitals hold 9.75 electrons, and dxy + dx²−y² − (dxz + dyz)/2 − dz² is −0.01, with z along the axis of Vzz. These counts move charge from anions to cations, so they compare only between sites with like neighbours, and to about 0.03 electron. A positive imbalance makes Vzz more positive, but uneven p orbitals, which aren't counted, often outweigh it.", "The gradient at Au1, Au2, Au3, Au4, Au5, Au6 and Au7 is less sure than the known error says. Those of linear gold(I) were 11 to 38% too small, and those of square-planar gold(III) up to 1.9 mm/s off, most of all where the measured one is near zero.", "At Cr and In, a coarser mesh of k-points may change the gradient by up to a quarter, or by 0.04 × 10²¹ V/m² where it is small.", "Where the asymmetry is near 1, Vzz's sign and axis say little."]}, "run_times": {"this_property": ["r²SCAN single point with electric field gradients (16 atoms, 640 k-points, spin-polarised): 89 s on 16 vCPUs (Intel Xeon).", "r²SCAN single point with electric field gradients on a coarser k-mesh as a check (16 atoms, 336 k-points, spin-polarised): 3.4 min on 16 vCPUs (Intel Xeon).", "r²SCAN single point (16 atoms, 768 k-points, spin-polarised): 8.1 min on 16 vCPUs (Intel Xeon).", "Together these used 3.4 vCPU-hours."]}}